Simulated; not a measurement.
{"material": "amorphous Si₆₁Ca₃₉ oxide", "family": "silicate glasses and oxynitrides", "design": {"base": "Si", "second": "Ca", "second_percent": 39, "third": null, "third_percent": 0, "fourth": null, "fourth_percent": 0, "nitrogen": 0}, "nominal_atomic_percent": {"Ca": 14.94, "O": 61.69, "Si": 23.37}, "method": "One cell of this glass, which learned potentials quenched from the melt and DFT then relaxed. One cell's values scatter about the glass's. Springs kept the hot anions from pairing. So fast a quench leaves more disorder than a real glass has, and the composition may really crystallise or unmix. VASP then calculated the cells in r²SCAN+rVV10 at one k-point, without spin. A cell counts as relaxed if no force is over 0.15 eV/Å. A learned potential proposes how the ions follow a strain or a field, and directions in which it slides are pinned. That can leave one cell's modulus a fifth too high. The moduli are Voigt's averages, an upper bound. Neighbours are counted within 1.32 times the cation's usual distance to its three nearest anions, and their means are over the cations. The mean bond length averages each kind of bond's median. The formation energy is from the elements' crystals and molecules, whose runs had their own cutoff and k-meshes, with no correction. The electrons' responses are plain r²SCAN's. The spectrum is of independent electrons on a finer mesh, with the empty bands raised by HSE06's shift. Tauc's line is fitted where α is 30,000 to 200,000 per cm, and no gap is given where it ends well below the cells' lowest transitions. The index is at 633 nm, from ε∞ in a finite field, with that spectrum's dispersion.", "check_against_measurements": {"summary": "Against measurements on dense films and bulk glasses of oxides and oxynitrides, this method's mean error, and its root-mean-square error in a change, were: density 1% low and 5% (45 cases); Young's modulus 18% low and 21% (29 cases); index 1% high and 3% (34 cases); dielectric constant κ 3% low and 37% (76 cases); Tauc gap 13% low and 23% (31 cases, and 1 with no value). Over amorphous materials of all sorts, they were 1% high and 2% for 50 bond lengths, and 1% high and 13% for 53 coordination numbers. No formation energy or thermal conductivity was compared.", "properties": {"density": {"bar": "met", "least_change_taken_as_resolved": "12%"}, "Young's modulus": {"bar": "missed, with an error in a change of 21% (23% among films), against a bar of 11% and 64% for predicting no change", "least_change_taken_as_resolved": "26%"}, "refractive index": {"bar": "missed, with an error in a change of 4.1% among films, against a bar of 3.5% and 19% for predicting no change", "least_change_taken_as_resolved": "7%"}, "dielectric constant κ": {"bar": "missed, with an error in a change of 37% (45% among films), against a bar of 15% and 90% for predicting no change", "least_change_taken_as_resolved": "57%"}, "Tauc gap": {"bar": "missed, with an error in a change of 23%, against a bar of 9% and 39% for predicting no change", "least_change_taken_as_resolved": "26%"}, "mean bond length": {"bar": "missed, with an error in a change of 2.7% among films, against a bar of 2% and 22% for predicting no change", "least_change_taken_as_resolved": "4%"}, "mean coordination number": {"bar": "missed, with an error in a change of 13% (15% among films), against a bar of 10% and 69% for predicting no change", "least_change_taken_as_resolved": "17%"}}}, "atoms_in_the_cell": {"Ca": 15, "O": 61, "Si": 23}, "density_g_per_cm3": 2.812, "youngs_modulus_gpa": 59.43, "mean_coordination": 4.816, "mean_bond_length_angstrom": 2.011, "formation_energy_ev_per_atom": -3.155, "static_dielectric_constant": 8.607, "refractive_index": 1.628, "tauc_gap_ev": 6.558, "bulk_modulus_gpa": 50.012, "shear_modulus_gpa": 22.823, "electronic_dielectric_constant": 2.611, "hse06_gap_between_levels_at_gamma_ev": 5.843, "failures": [], "structure_from_the_learned_potential": {"cubic_cell_side_angstrom": 11.016, "positions_angstrom": {"Ca": [[8.989, 4.862, 5.366], [2.955, 6.78, 1.894], [7.164, 10.566, 0.287], [9.974, 1.265, 6.555], [3.132, 10.614, 6.968], [4.326, 4.952, 4.89], [3.291, 10.157, 0.767], [5.98, 2.111, 2.569], [0.714, 4.526, 0.001], [5.497, 8.387, 5.744], [1.376, 7.045, 5.837], [9.34, 6.779, 2.449], [6.636, 3.025, 8.854], [3.115, 5.13, 8.609], [1.358, 0.74, 9.412]], "O": [[9.761, 8.533, 4.271], [3.159, 8.143, 10.25], [6.158, 1.649, 7.032], [2.066, 5.733, 3.912], [2.124, 1.604, 7.326], [5.355, 4.695, 8.458], [0.656, 6.117, 1.707], [9.9, 3.021, 0.245], [9.422, 4.33, 8.386], [6.706, 0.806, 4.676], [2.109, 2.448, 4.841], [10.185, 1.456, 8.991], [0.392, 0.491, 4.644], [9.213, 8.77, 9.005], [7.415, 0.041, 2.369], [0.964, 4.605, 8.844], [5.318, 10.128, 7.174], [3.07, 4.878, 10.978], [0.251, 3.3, 6.641], [10.266, 10.078, 6.885], [7.367, 6.435, 1.608], [1.089, 10.254, 0.225], [1.982, 1.142, 2.542], [3.478, 0.373, 9.823], [1.184, 3.681, 2.352], [7.789, 3.289, 1.986], [5.291, 7.289, 8.904], [10.397, 5.125, 3.726], [5.577, 4.458, 0.985], [7.873, 10.722, 7.825], [9.66, 0.225, 0.296], [8.021, 6.679, 4.552], [2.414, 7.136, 7.884], [10.664, 10.164, 2.502], [7.923, 1.932, 10.592], [2.945, 10.911, 4.558], [7.194, 9.216, 4.334], [8.213, 2.733, 5.917], [0.642, 7.721, 9.738], [4.941, 6.893, 0.558], [4.667, 2.784, 10.234], [5.594, 6.328, 6.442], [4.927, 6.042, 2.963], [1.832, 9.679, 8.409], [6.012, 0.731, 9.305], [1.573, 2.31, 0.154], [5.469, 9.287, 10.735], [5.202, 0.77, 0.809], [8.189, 8.429, 6.569], [2.803, 4.222, 6.565], [9.539, 6.399, 10.17], [9.917, 8.658, 0.505], [3.65, 2.949, 1.703], [3.334, 8.494, 5.346], [3.033, 8.942, 2.666], [10.679, 5.849, 6.708], [7.838, 4.465, 10.421], [9.153, 10.919, 4.506], [5.773, 3.185, 4.763], [7.558, 6.107, 8.336], [1.019, 9.114, 4.477]], "Si": [[2.022, 8.22, 8.993], [5.86, 5.993, 1.64], [10.925, 4.596, 7.667], [8.977, 9.489, 7.55], [10.702, 10.099, 0.914], [4.196, 3.849, 0.418], [4.82, 7.918, 10.319], [2.618, 9.302, 4.159], [6.309, 0.173, 7.78], [6.741, 2.2, 5.56], [4.751, 1.126, 10.329], [8.276, 3.32, 0.521], [0.819, 5.155, 3.035], [1.828, 1.028, 4.153], [1.9, 2.913, 6.423], [2.047, 2.501, 1.647], [8.605, 5.394, 9.316], [9.574, 1.592, 10.424], [8.344, 8.159, 4.959], [7.664, 10.755, 3.889], [10.605, 10.039, 4.14], [10.116, 7.934, 10.056], [5.941, 6.096, 7.983]]}}, "structure_relaxed_by_dft": {"cubic_cell_side_angstrom": 10.95, "positions_angstrom": {"Ca": [[8.895, 4.783, 5.332], [2.924, 6.82, 1.973], [7.181, 10.406, 0.172], [9.899, 1.255, 6.487], [3.209, 10.615, 7.005], [4.249, 4.889, 4.878], [3.213, 10.163, 0.741], [5.9, 1.972, 2.53], [0.721, 4.564, 0.005], [5.435, 8.184, 5.511], [1.382, 7.013, 5.865], [9.333, 6.807, 2.444], [7.052, 2.834, 8.476], [3.175, 5.027, 8.567], [1.327, 0.765, 9.31]], "O": [[9.706, 8.477, 4.244], [3.233, 8.231, 10.17], [5.893, 1.428, 6.897], [2.057, 5.704, 3.916], [2.007, 1.617, 7.23], [5.542, 4.307, 8.115], [0.649, 6.127, 1.727], [9.807, 3.087, 0.287], [9.287, 4.325, 8.357], [6.659, 0.804, 4.542], [2.074, 2.52, 4.772], [10.073, 1.509, 8.937], [0.38, 0.544, 4.627], [9.254, 8.807, 8.97], [7.37, 10.869, 2.284], [0.943, 4.554, 8.786], [5.327, 9.817, 7.151], [3.068, 4.884, 10.924], [0.153, 3.331, 6.56], [10.248, 10.029, 6.767], [7.353, 6.52, 1.646], [1.077, 10.227, 0.193], [1.99, 1.139, 2.519], [3.502, 0.469, 9.614], [1.177, 3.68, 2.317], [7.647, 3.238, 2.003], [5.005, 6.641, 9.066], [10.322, 5.089, 3.728], [5.498, 4.636, 1.11], [7.862, 10.681, 7.693], [9.622, 0.282, 0.336], [7.946, 6.605, 4.562], [2.402, 7.048, 7.889], [10.646, 10.122, 2.519], [7.865, 1.944, 10.546], [2.939, 10.901, 4.589], [7.171, 9.139, 4.337], [7.962, 2.691, 6.096], [0.701, 7.684, 9.774], [4.891, 7.118, 0.76], [4.784, 2.819, 10.281], [5.445, 6.26, 6.443], [4.952, 6.232, 3.137], [1.813, 9.625, 8.325], [6.054, 0.707, 9.214], [1.558, 2.304, 0.13], [5.838, 9.004, 10.143], [5.146, 0.617, 0.735], [8.209, 8.329, 6.57], [2.701, 4.26, 6.529], [9.483, 6.4, 10.116], [9.854, 8.64, 0.539], [3.654, 2.944, 1.712], [3.293, 8.438, 5.326], [2.986, 8.988, 2.658], [10.545, 5.875, 6.71], [7.721, 4.49, 10.39], [9.087, 10.879, 4.468], [5.624, 3.101, 4.688], [7.459, 6.168, 8.324], [1.007, 9.093, 4.507]], "Si": [[2.049, 8.186, 8.954], [5.828, 6.145, 1.772], [10.804, 4.602, 7.64], [8.976, 9.442, 7.487], [10.646, 10.076, 0.938], [4.227, 3.896, 0.467], [4.851, 7.785, 10.213], [2.594, 9.298, 4.174], [6.244, 0.016, 7.718], [6.546, 2.115, 5.532], [4.787, 1.166, 10.209], [8.154, 3.341, 0.543], [0.81, 5.133, 3.038], [1.818, 1.069, 4.137], [1.81, 2.948, 6.355], [2.049, 2.501, 1.622], [8.49, 5.421, 9.297], [9.523, 1.647, 10.407], [8.315, 8.077, 4.965], [7.622, 10.65, 3.819], [10.544, 9.999, 4.163], [10.098, 7.92, 10.027], [5.888, 5.851, 7.918]]}}, "run_times": ["melt and quench on the learned potential PET-MAD-S 1.6 (with VASP's single points, to correct its pressure), 6 runs (99 to 102 atoms): 5,402 to 8,675 s each on 4 vCPUs (AMD EPYC).", "r²SCAN+rVV10 relaxation in VASP, 6 runs (99 to 102 atoms): 236 to 1,159 s each on 16 vCPUs (AMD EPYC, Intel Xeon).", "r²SCAN response to a field in VASP, 4 runs (99 to 102 atoms): 1,653 to 2,050 s each on 16 vCPUs (AMD EPYC).", "r²SCAN+rVV10 force constants in VASP, 4 runs (99 to 102 atoms): 532 to 876 s each on 16 vCPUs (AMD EPYC).", "r²SCAN+rVV10 elastic constants in VASP, 5 runs (99 to 102 atoms): 711 to 1,221 s each on 16 vCPUs (AMD EPYC, Intel Xeon).", "HSE06 levels in VASP, 4 runs (99 to 102 atoms): 136 to 216 s each on 16 vCPUs (AMD EPYC, Intel Xeon).", "r²SCAN optical spectrum in VASP, 4 runs (99 to 102 atoms): 484 to 942 s each on 16 vCPUs (AMD EPYC, Intel Xeon).", "r²SCAN+rVV10 elastic constants in VASP, with no result: 933 s on 16 vCPUs (AMD EPYC)."]}